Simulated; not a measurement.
{"formula": "VPt7Ge2", "space_group": "I4/mmm", "property": "relaxed structure and formation energy", "method": {"name": "r²SCAN", "program": "our DFT code", "known_error": "On magnetic metals in our tests, it missed measured formation enthalpies by 0.08 eV per atom and volumes by 2% on average. Its competing phases and elements may have used any of our builds. Put on one zero, their energies agreed within 0.13 meV per atom in nine of ten, but about one magnetic run in fifty ended in another state."}, "notes": ["A learned potential took the relaxation's first steps, and DFT finished it. No distortion of lower symmetry was looked for, except any that an order of spins or orbitals brings, so the crystal may be unstable against one.", "The values with spin–orbit coupling rest on a further run, with no atom moved and the spins started along c. All the others leave it out. In our tests on six compounds, our DFT code and VASP differed by 0.01 eV per atom on average in the coupling's effect on the formation energy.", "The hull is built from a list of measured and predicted phases of these elements, in the same method. Most of those were relaxed by a learned potential and then loosely by DFT, which in a few left the potential's cell as it was.", "In our tests the cohesive energies of 22 transition metals missed by 0.4 eV per atom on average, and a compound carries its elements' errors in proportion.", "The states at the Fermi level are averaged over about 0.1 eV.", "A label such as Pt1 counts that element's sites, in the structure's order.", "The formation energy is relative to bcc V, fcc Pt and diamond Ge.", "Our list of phases has no other structure of this formula, so none was compared.", "r²SCAN can give a metal moments that are too large, or that the real one lacks, and can choose the wrong order."], "values": {"formation_energy_eV_per_atom": -0.472, "energy_above_hull_meV_per_atom": 21, "cohesive_energy_eV_per_atom": 5.69, "band_gap_eV": 0.0, "states_at_fermi_level_per_eV_per_atom": 0.5, "unenhanced_sommerfeld_coefficient_mJ_per_K2_per_mol_of_atoms": 1.17, "density_g_per_cm3": 16.3, "volume_Å3_per_atom": 15.91, "magnetic_order": "antiferromagnetic", "kind_of_order_is_decided_in_this_method": true, "net_moment_μB_per_formula_unit": 0.0, "formation_energy_with_spin_orbit_eV_per_atom": -0.437, "band_gap_with_spin_orbit_eV": 0.0, "states_at_fermi_level_with_spin_orbit_per_eV_per_atom": 0.48, "dimensions_of_bonding": 3, "is_polar": false, "nearest_neighbours_Å": {"Pt–Ge": 2.53, "Pt–Pt": 2.77, "V–Pt": 2.77}, "neighbours": {"V": "12 Pt (8 at 2.77 and 4 at 2.79 Å) [cuboctahedron]", "Pt1": "8 Pt at 2.77 Å and 4 V at 2.79 Å [cuboctahedron]", "Pt2": "4 Ge at 2.53 Å and 6 Pt (4 at 2.79 and 2 at 3.17 Å)", "Pt3": "2 Ge at 2.53 Å, 2 V at 2.77 Å and 7 Pt (2 at 2.77, 4 at 2.79 and 1 at 3.17 Å)", "Ge": "8 Pt at 2.53 Å [cube]"}, "shortest_distances_of_other_pairs_Å": {"V–V": 3.95, "Ge–Ge": 3.95}, "lowest_mixture_of_other_formulas": [{"formula": "VPt5Ge", "space_group": "P4/mmm", "share_of_atoms": 0.7, "formation_energy_eV_per_atom": -0.52, "structure_is_by_analogy": true}, {"formula": "Pt2Ge", "space_group": "I4/mmm", "share_of_atoms": 0.3, "formation_energy_eV_per_atom": -0.428, "structure_is_by_analogy": true}], "energy_above_that_mixture_meV_per_atom": 21}, "structure": {"cell": {"a": 3.945, "c": 20.443}, "sites": [["V", "2a", 0, 0, 0], ["Pt", "2b", 0, 0, 0.5], ["Pt", "4d", 0, 0.5, 0.25], ["Pt", "8g", 0, 0.5, 0.0949], ["Ge", "4e", 0, 0, 0.3274]], "relaxed_in": "r²SCAN", "before_relaxation": {"source": "a guess, made by putting other elements into another crystal's structure, and relaxing or resizing it with learned potentials", "space_group": "I4/mmm", "cell": {"a": 3.94, "c": 20.574}, "sites": [["V", "2a", 0, 0, 0], ["Pt", "2b", 0, 0, 0.5], ["Pt", "4d", 0, 0.5, 0.25], ["Pt", "8g", 0, 0.5, 0.0935], ["Ge", "4e", 0, 0, 0.3275]]}}, "notes_on_the_results": {"notes": ["The relaxed crystal is itself among the listed phases, one built by analogy with a form of MgPt₇Ge₂."]}, "run_times": {"relaxation_and_ground_state": ["The learned potential PET-OMat, first guess at the structure, which DFT may not use (10 atoms): 8 s on 4 vCPUs (AMD EPYC).", "Our DFT code, r²SCAN single point, 5 runs: from 9 s (10 atoms, 243 k-points, light settings) to 37 s (20 atoms, 100 k-points, spin-polarised, light settings) on 4 vCPUs (AMD EPYC), summing to 93 s.", "Our DFT code, r²SCAN single point, 7 runs (spin-polarised): from 10 s (10 atoms, 576 k-points, light settings) to 2.9 min (40 atoms, 144 k-points, light settings) on 16 vCPUs (AMD EPYC), summing to 5.1 min.", "Our DFT code, r²SCAN relaxation, 2 runs (spin-polarised): 18 s (10 atoms, 256 k-points, 6 steps) and 87 s (20 atoms, 400 k-points, 4 steps) on 16 vCPUs (AMD EPYC).", "Our DFT code, r²SCAN single point with band energies (20 atoms, 400 k-points, bands at 147 k-points, spin-polarised): 89 s on 16 vCPUs (AMD EPYC).", "Our DFT code, r²SCAN single point with density of states (20 atoms, 72 k-points, 576-point k-mesh for the density of states, spin-polarised): 43 s on 16 vCPUs (AMD EPYC).", "Our DFT code, r²SCAN+SOC single point with density of states (20 atoms, 72 k-points, 576-point k-mesh for the density of states): 2.8 min on 16 vCPUs (AMD EPYC).", "Together these used 3.3 vCPU-hours."]}}